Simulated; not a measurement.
{"formula": "Li3UV2S6", "space_group": "C2/m", "property": "magnetic ground state among collinear orders", "method": {"name": "r²SCAN", "program": "dft", "known_error": "On compounds of Ce, Yb and the actinides in our tests, it told rightly whether a magnet has a net moment or is an antiferromagnet in 29 of 41, and gave moments to 30 of 43 that have no magnetic order. Its competing phases and elements may have used any of our builds. Put on one zero, their energies agreed within 0.13 meV per atom in nine of ten, but about one magnetic run in fifty ended in another state."}, "notes": ["The moments are spins alone, and a site's is that within a sphere whose radius is about 0.4 of its atom's shortest bond.", "A label such as S1 counts that element's sites, in the structure's order.", "The values with spin–orbit coupling rest on a further run, with no atom moved and the spins started along c. All the others leave it out. A small change in an actinide's spin doesn't show that the coupling matters little.", "A partly filled 5f shell has several states in r²SCAN, and a calculation can end in one that is up to 0.1 eV per atom above the lowest, with another gap and another ranking of the magnetic orders.", "The moments on uranium are the spins alone, without the orbital moment, which opposes the spin and is usually as large or larger. The real moments on uranium, and their order, may be quite different, or they may vanish.", "r²SCAN puts the filled 5f levels of uranium too high and the empty ones too low, so the real gap may be much wider than r²SCAN's."], "caution": "Some of these results are doubtful; see the notes after them.", "structure": {"cell": {"a": 6.315, "b": 10.937, "c": 6.471, "beta": 108.95}, "sites": [["Li", "2a", 0, 0, 0], ["Li", "4g", 0, 0.3328, 0], ["U", "2d", 0, 0.5, 0.5], ["V", "4h", 0, 0.1667, 0.5], ["S", "4i", 0.2278, 0, 0.7387], ["S", "8j", 0.2451, 0.1759, 0.2629]], "relaxed_in": "r²SCAN", "starting_structure": "a calculated one from the Alexandria database"}, "values": {"magnetic_order": "ferromagnetic", "kind_of_order_is_decided_in_this_method": false, "net_moment_μB_per_formula_unit": 7.0, "magnetisation_T": 0.39, "site_moments_μB": {"U": 1.76, "V": 2.2, "S1": -0.05, "S2": -0.05}, "with_spin_orbit": {"sizes_of_spin_moments_μB": {"U": 1.62, "V": 2.2}, "net_spin_moment_μB_per_formula_unit": 6.91}, "without_it_on_the_same_k_points": {"sizes_of_spin_moments_μB": {"U": 1.76, "V": 2.2}, "net_spin_moment_μB_per_formula_unit": 7.0}, "list_of_orders": [{"order": "spins opposed in none of the V–V pairs at 3.65 Å, none of the U–V pairs at 3.65 Å and all of the U–U pairs at 6.47 Å", "energy_meV_per_magnetic_atom": -0.3}, {"order": "parallel spins", "energy_meV_per_magnetic_atom": 0}, {"order": "spins opposed in 2/3 of the V–V pairs at 3.65 Å, 1/3 of the U–V pairs at 3.65 Å and none of the U–U pairs at 6.47 Å", "energy_meV_per_magnetic_atom": 20}, {"order": "spins opposed in all of the V–V pairs at 3.65 Å, half of the U–V pairs at 3.65 Å and none of the U–U pairs at 6.47 Å (1.3 μB on U)", "energy_meV_per_magnetic_atom": 45}]}, "ground_state": {"method": "r²SCAN", "program": "dft", "energy_above_hull_meV_per_atom": 0}, "notes_on_the_results": {"notes": ["By their coarse meshes of k-points, the list's energies can be several meV off.", "The magnetic order is undecided, since the lowest states are too close to rank with confidence. One of them has opposed spins and no net moment, and the values are for another.", "No state is clearly lower than this one, of those found from 17 collinear starts. The list's distances and energies, per U or V atom, are from rougher runs with fewer k-points, on the structure relaxed from parallel spins. With the full k-points, and relaxed only where that promised a gain, the best other state lies 0.2 meV per U or V atom lower. That is so slight that parallel spins are shown by convention. The gap depends on the order: in r²SCAN and on the same k-points, another state, with opposed spins and no net moment, has a gap that is 0.09 eV wider. The list leaves out further states, from +22 up."]}}